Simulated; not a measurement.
{"formula": "Pd3B", "space_group": "Pnma", "property": "vacancy", "of": {"defect": "Pd vacancy", "site": ["Pd", "8d", 0.1791, 0.0718, 0.6762], "charge": 0}, "method": {"name": "r²SCAN supercell, relaxed in a fixed cell", "program": "dft", "known_error": "In 25 pure metals the vacancy's energy was 0.3 eV from the measured one on average and up to 1.1 eV off; no alloy or metallic compound was checked, and of magnetic compounds only two oxides, whose O vacancies were 0.3 and 0.9 eV too high."}, "notes": ["It is in a supercell of 64 atoms that repeats every 9.7 Å.", "In the compound the chemical potential of Pd is at most its element's, and wherever it is lower, the vacancy costs less by as much.", "An element's sites are numbered in the order in which the structure lists them."], "values": {"formation_energy_with_its_atom_put_in_its_element_eV": 1.51, "the_same_with_no_atom_moved_eV": 1.78, "element_as": "fcc Pd (space group Fm-3m, ferromagnetic in r²SCAN, unlike the real metal; the moments lower it by about 10 meV per atom)", "change_of_net_moment_muB": 0.0}, "structure": {"cell": {"a": 5.483, "b": 7.629, "c": 4.862}, "sites": [["Pd", "4c", 0.0387, 0.25, 0.1587], ["Pd", "8d", 0.1791, 0.0718, 0.6762], ["B", "4c", 0.3886, 0.25, 0.9349]], "relaxed_in": "r²SCAN", "starting_structure": "a measured one from the Crystallography Open Database"}, "ground_state": {"method": "r²SCAN", "program": "dft", "energy_above_hull_meV_per_atom": 0, "magnetic_order": "none"}, "notes_on_the_results": {"notes": ["Of the sites that DFT relaxed, the cheapest is Pd2.", "Relaxing moves the nearest atoms: 2 B by 0.09 Å outwards on average.", "A learned potential (PET-OMat) gave DFT its first guesses, and found no other low minimum by pushing the atoms around this vacancy. Also relaxed: Pd1, 0.17 eV higher (its largest move is B's 0.12 Å). That comparison is only on the relaxation's coarser k-points."]}, "run_times": {"this_property": ["The learned potential PET-OMat, relaxations of a supercell with a vacancy (63 atoms, 2 defect positions): 33 s on 16 vCPUs (AMD EPYC).", "r²SCAN relaxation in a fixed cell, 3 runs (3×3×3 k-mesh, 4 steps): from 84 s (63 atoms) to 1.9 min (64 atoms) on 16 vCPUs (AMD EPYC), summing to 4.9 min.", "r²SCAN single point, 8 runs: from 19 s (16 atoms, 768 k-points) to 6.3 min (63 atoms, 192 k-points) on 16 vCPUs (AMD EPYC), summing to 16 min.", "r²SCAN single point (16 atoms, 108 k-points): 11 s on 4 vCPUs (AMD EPYC).", "Together these used 5.8 vCPU-hours.", "Its runs, timed or not, include those on the perfect crystal, but not any shared ones behind its element's energy."]}}